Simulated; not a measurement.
{"formula": "C12H9ClN2O2Ru", "space_group": "P-1", "property": "relaxed structure and formation energy", "method": {"name": "r²SCAN+rVV10", "program": "dft", "known_error": "On molecular and organic crystals with hydrogen in our tests, none with a Hubbard U, it put 14 formation energies 0.1 eV per atom below their measured enthalpies, and made volumes 5% too small, on average. Its competing phases and elements may have used any of our builds. Put on one zero, their energies agreed within 0.13 meV per atom in nine of ten, but about one magnetic run in fifty ended in another state."}, "notes": ["The hull is built from a list of measured and predicted phases of these elements, in the same method. Most of those were relaxed by a learned potential and then loosely by DFT, which in a few left the potential's cell as it was.", "In our tests the cohesive energies of 22 transition metals missed by 0.4 eV per atom on average, and a compound carries its elements' errors in proportion.", "The formation energy leaves out zero-point energy, which matters with so much hydrogen.", "The cohesive energy is relative to free atoms, and not to free molecules.", "An organic compound can lie far above the hull and still keep, since its bonds change only over high barriers.", "The groups are judged by their atoms' distances, and leave out bonds to metals.", "A label such as N1 counts that element's sites, in the structure's order.", "The formation energy is relative to N₂ molecules, H₂ molecules, hcp Ru, graphite, O₂ molecules and Cl₂ molecules.", "Our list of phases has no other structure of this formula, so none was compared.", "In a crystal of molecules, the gap in r²SCAN+rVV10 was typically 35 to 45% narrower than by G₀W₀ in our tests."], "values": {"formation_energy_eV_per_atom": -0.202, "energy_above_hull_meV_per_atom": 224, "cohesive_energy_eV_per_atom": 5.27, "band_gap_eV": 2.54, "gap_is_direct": false, "least_direct_gap_eV": 2.6, "density_g_per_cm3": 1.96, "volume_Å3_per_atom": 11.0, "magnetic_order": "none", "covalent_groups_of_non_metals_per_formula_unit": {"C10H8N2": 1, "CO": 2}, "dimensions_of_bonding": 0, "is_polar": false, "nearest_neighbours_Å": {"H–C": 1.08, "C–O": 1.15, "N–C": 1.34, "H–Ru": 1.59, "Ru–Cl": 2.54}, "neighbours": {"N1 and N2": "2 C at 1.34 to 1.35 Å (119° apart) and 1 Ru at 2.12 Å", "H1, H2, H4, H5, H6, H7, H8 and H9": "1 C at 1.08 Å", "H3": "1 Ru at 1.59 Å", "Ru": "1 H at 1.59 Å, 2 C at 1.85 Å (C–Ru–C 88°), 2 N at 2.12 Å and 1 Cl at 2.54 Å [RuHC₂N₂Cl octahedron, uneven bonds, angles 77 to 101°]", "C1, C4, C8, C9, C10 and C11": "1 H at 1.08 Å and 2 C at 1.38 to 1.39 Å (C–C–C 119 to 120°)", "C2 and C7": "1 O at 1.15 Å and 1 Ru at 1.85 Å (O–C–Ru 175 to 176°)", "C3 and C6": "1 N at 1.35 Å and 2 C at 1.39 to 1.46 Å", "C5 and C12": "1 H at 1.08 Å, 1 N at 1.34 Å and 1 C at 1.38 to 1.39 Å (N–C–C 122 to 123°)", "O1 and O2": "1 C at 1.15 Å", "Cl": "1 Ru at 2.54 Å"}, "lowest_mixture_of_other_formulas": [{"formula": "C", "share_of_atoms": 0.426}, {"formula": "(NH4)2CO3·H2O", "space_group": "Pnma", "share_of_atoms": 0.315, "formation_energy_eV_per_atom": -0.855, "structure_is_from": "OQMD"}, {"formula": "NH4Cl", "space_group": "P-43m", "share_of_atoms": 0.222, "formation_energy_eV_per_atom": -0.706, "structure_is_from": "the Materials Project"}, {"formula": "Ru", "share_of_atoms": 0.037}], "energy_above_that_mixture_meV_per_atom": 224}, "structure": {"cell": {"a": 6.268, "b": 7.969, "c": 12.256, "alpha": 87.11, "beta": 82.21, "gamma": 78.3}, "sites": [["N", "2i", 0.0298, 0.0739, 0.1916], ["N", "2i", 0.3484, 0.9717, 0.7004], ["H", "2i", 0.0857, 0.5429, 0.6862], ["H", "2i", 0.1684, 0.0782, 0.4623], ["H", "2i", 0.251, 0.0315, 0.9073], ["H", "2i", 0.2597, 0.4846, 0.2042], ["H", "2i", 0.3088, -0.022, 0.0868], ["H", "2i", 0.2657, 0.3572, 0.4934], ["H", "2i", 0.3808, 0.5792, 0.6024], ["H", "2i", 0.4664, 0.2402, 0.0853], ["H", "2i", 0.4194, 0.8745, 0.3351], ["Ru", "2i", 0.1271, 0.1374, 0.8134], ["C", "2i", -0.0008, 0.3535, 0.2608], ["C", "2i", 0.0685, 0.7467, 0.0751], ["C", "2i", 0.0828, 0.7947, 0.7448], ["C", "2i", 0.1961, 0.3693, 0.1986], ["C", "2i", 0.2227, 0.088, 0.1341], ["C", "2i", 0.2914, 0.8209, 0.6838], ["C", "2i", 0.306, 0.2937, 0.8219], ["C", "2i", 0.3101, 0.2344, 0.1338], ["C", "2i", 0.3198, 0.1103, 0.4216], ["C", "2i", 0.3764, 0.2653, 0.4394], ["C", "2i", 0.4274, 0.7, 0.6138], ["C", "2i", 0.4611, 0.9957, 0.351], ["O", "2i", 0.1843, 0.68, 0.002], ["O", "2i", 0.4244, 0.3834, 0.8325], ["Cl", "2i", 0.0657, 0.7407, 0.3508]], "relaxed_in": "r²SCAN+rVV10", "before_relaxation": {"source": "a measured one from the Crystallography Open Database", "space_group": "P-1", "cell": {"a": 6.387, "b": 8.132, "c": 12.693, "alpha": 89.2, "beta": 81.37, "gamma": 81.2}, "sites": [["N", "2i", 0.0274, 0.076, 0.1937], ["N", "2i", 0.347, 0.9729, 0.7021], ["H", "2i", 0.072, 0.572, 0.681], ["H", "2i", 0.205, 0.07, 0.454], ["H", "2i", 0.254, 0.041, 0.91], ["H", "2i", 0.256, 0.45, 0.213], ["H", "2i", 0.277, 0.017, 0.095], ["H", "2i", 0.308, 0.327, 0.493], ["H", "2i", 0.364, 0.623, 0.598], ["H", "2i", 0.435, 0.246, 0.1], ["H", "2i", 0.435, 0.903, 0.333], ["Ru", "2i", 0.1317, 0.1335, 0.8124], ["C", "2i", 0.0065, 0.3483, 0.267], ["C", "2i", 0.0626, 0.7505, 0.0803], ["C", "2i", 0.0782, 0.7981, 0.7411], ["C", "2i", 0.1994, 0.3648, 0.2063], ["C", "2i", 0.2161, 0.0957, 0.1371], ["C", "2i", 0.2846, 0.8269, 0.6807], ["C", "2i", 0.3037, 0.2959, 0.8198], ["C", "2i", 0.3059, 0.2386, 0.1414], ["C", "2i", 0.3314, 0.1032, 0.4203], ["C", "2i", 0.3951, 0.2493, 0.4429], ["C", "2i", 0.4114, 0.7157, 0.6077], ["C", "2i", 0.4615, 0.9961, 0.3487], ["O", "2i", 0.1787, 0.683, 0.011], ["O", "2i", 0.4118, 0.3928, 0.8282], ["Cl", "2i", 0.0444, 0.7557, 0.3446]]}}, "measured": ["Measured at an unlisted temperature: a = 6.387 Å, b = 8.132 Å, c = 12.693 Å, α = 89.20°, β = 81.37° and γ = 81.20° (Inorganic Chemistry, 1999; COD 4322100). The relaxed volume is 7.8% smaller. In the measured cell, the relaxed fractional coordinates put every atom but H within 0.20 Å of its measured place, and every H within 0.37 Å. A measured place of H is often rough, above all where it was found with X-rays, which hardly see H and put it too near the atom that it is bonded to."], "notes_on_the_results": {"notes": ["DFT reaches this structure both by itself and after a learned potential has taken the relaxation's first steps. No distortion of lower symmetry was looked for, except any that an order of spins or orbitals brings, so the crystal may be unstable against one.", "Its volume ends 8% smaller than in the measured structure from which it began. The calculation leaves out thermal and zero-point expansion.", "The strongest bonds, judged by their lengths, form separate RuC₁₂O₂N₂H₉Cl groups, and the shortest contact between those is H–H at 2.28 Å. Between atoms other than H it is C–C at 3.21 Å.", "No moments survive from a start with parallel spins.", "The band gap is indirect, from the zone-boundary point k = (0, 0, 0.5) to the zone-boundary point k = (0.5, 0.5, 0.5). The least direct gap lies at a point near k = (0.39, 0.56, −0.11). Here k is in the reciprocal axes of the conventional cell."]}, "run_times": {"relaxation_and_ground_state": ["The learned potential PET-MAD, first guess at the structure, which DFT may not use (54 atoms): 25 s on 4 vCPUs (Intel Xeon).", "r²SCAN+rVV10 single point, 2 runs (54 atoms, 18 k-points, spin-polarised): 15 to 17 s each on 16 vCPUs (AMD EPYC).", "r²SCAN+rVV10 relaxation, 5 runs (54 atoms): from 13 s (18 k-points, 2 steps) to 41 s (18 k-points, 14 steps) on 16 vCPUs (AMD EPYC), summing to 2.2 min.", "r²SCAN+rVV10 single point with band energies, 2 runs (54 atoms, 18 k-points): 18 s (bands at 67 k-points) and 36 s (bands at 105 k-points) on 16 vCPUs (AMD EPYC).", "Together these used 59 vCPU-minutes."]}}